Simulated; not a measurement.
{"formula": "Ba3MnS5", "space_group": "I4/mcm", "property": "lattice thermal conductivity", "of": {"temperature_K": 300}, "method": {"name": "the phonons' Boltzmann equation with three-phonon, four-phonon and isotope scattering but none by spins, and wave-like tunnelling between branches, on forces from r²SCAN+rVV10", "program": "The DFT code, phono3py 4.13 and FourPhonon 1.3, with our own scripts for the force constants", "known_error": "In our test of r²SCAN near 300 K on 7 crystals with such strongly damped phonons, it was typically a factor of 1.4 from the measured value, and mostly too low. None of those was a metal or a magnet, or held hydrogen."}, "notes": ["The crystal is taken as perfectly ordered, and any mixing of its elements on one kind of site, as in a solid solution, would usually lower the conductivity, and greatly if their masses differ widely.", "The conductivity is a mean over directions, for the perfect lattice as it is at 0 K, whether or not that survives to this temperature.", "The forces are those of the antiferromagnetic state that was calculated, at 0 K. Heat that the spins carry is left out, and so is their scattering of phonons. That scattering would lower the lattice's part, above all where the spins are disordered. In our test at 300 K, MnF₂, MnO and MnTe, and NiO and Fe₂O₃ with a U, came out at 0.7 to 1.4 times their measured conductivities, but Cr₂O₃ at 3.4 times.", "The strongest bonds set the cubic forces' share, which says little of a loosely held atom.", "The carriers' medians are weighted by the heat that each mode carries, and that of the free path needn't be the product of the other two. These medians follow whichever modes still carry the heat, so more scattering can raise them.", "Branches are counted from the lowest at each wavevector.", "The phonons' mesh has 490 wavevectors, and a listed mode's share of the heat is that of all its equivalent wavevectors together. The modes nearest Γ also stand for the longer waves that the mesh misses, so their shares, and those of the lowest frequencies, depend on the mesh.", "Tunnelling between branches is in the conductivity, and is left out of the shares of the heat and of the medians.", "An element's sites are numbered in the order in which the structure lists them.", "The heat capacity and the diffusivity too are the vibrations' alone.", "Wavevectors q are in the reciprocal axes of the conventional cell.", "The remaining notes are on the crystal's structure and ground state.", "Without a U, the gap in r²SCAN+rVV10 of a compound with moments on an open d shell can be several times too narrow.", "r²SCAN+rVV10 can choose the wrong magnetic order, or give one to a crystal that really has none."], "caution": "Some of these results are doubtful; see the notes after them.", "structure": {"cell": {"a": 8.316, "c": 13.889}, "sites": [["Ba", "4a", 0, 0, 0.25], ["Ba", "8h", 0.1626, 0.6626, 0], ["Mn", "4b", 0, 0.5, 0.25], ["S", "4c", 0, 0, 0], ["S", "16l", 0.1412, 0.6412, 0.3505]], "relaxed_in": "r²SCAN+rVV10", "starting_structure": "a calculated one from the Open Quantum Materials Database"}, "values": {"conductivity_W_per_m_K": 0.8, "conductivity_by_axis_W_per_m_K": {"a": 0.79, "b": 0.79, "c": 0.8}, "isotopically_pure_conductivity_W_per_m_K": 0.8, "conductivity_in_100_nm_grains_W_per_m_K": 0.68, "frequency_below_which_heat_is_carried_in_100_nm_grains_cm-1": {"50%": 39, "90%": 133}, "percent_of_heat_by_the_lowest_three_branches_in_100_nm_grains": 61, "lattice_thermal_diffusivity_mm2_per_s": 0.55, "isochoric_heat_capacity_MJ_per_m3_K": 1.45, "heat_carriers": {"median_free_path_nm": 14, "median_speed_km_per_s": 2.1, "median_lifetime_ps": 6.0, "percent_of_heat_capacity_that_carries_half_the_heat": 0.59}, "frequency_below_which_heat_is_carried_cm-1": {"50%": 32, "90%": 123}, "percent_of_heat_by_frequency_cm-1": {"0 to 20": 20, "20 to 40": 41, "40 to 60": 9, "60 to 80": 8, "80 to 100": 7, "100 to 120": 4, "120 to 140": 3, "140 to 160": 1, "160 to 180": 1, "180 to 200": 1, "over 200": 4}, "percent_of_heat_by_branch": {"1": 24, "2": 24, "3": 20, "4": 1, "5": 1, "6": 1, "7 to 54": 30}, "modes_that_carry_the_most_heat": [{"branch": 3, "at": "q = (1/7, 0, 0)", "equivalent_wavevectors": 4, "frequency_cm-1": 23, "speed_km_per_s": 3.8, "lifetime_ps": 14, "percent_of_heat": 4.9}, {"branch": 1, "at": "q = (1/7, 0, 0)", "equivalent_wavevectors": 4, "frequency_cm-1": 14, "speed_km_per_s": 2.5, "lifetime_ps": 33, "percent_of_heat": 4.7}, {"branch": 3, "at": "q = (1/7, 0, 1/5)", "equivalent_wavevectors": 8, "frequency_cm-1": 31, "speed_km_per_s": 3.9, "lifetime_ps": 8.2, "percent_of_heat": 4.6}, {"branch": 2, "at": "q = (1/7, 0, 1/5)", "equivalent_wavevectors": 8, "frequency_cm-1": 19, "speed_km_per_s": 2.5, "lifetime_ps": 18, "percent_of_heat": 4.0}, {"branch": 2, "at": "q = (1/7, 0, 0)", "equivalent_wavevectors": 4, "frequency_cm-1": 14, "speed_km_per_s": 2.5, "lifetime_ps": 21, "percent_of_heat": 3.0}, {"branch": 3, "at": "q = (1/7, 1/7, 0)", "equivalent_wavevectors": 4, "frequency_cm-1": 33, "speed_km_per_s": 3.8, "lifetime_ps": 11, "percent_of_heat": 3.0}, {"branch": 3, "at": "q = (0, 0, 1/5)", "equivalent_wavevectors": 2, "frequency_cm-1": 20, "speed_km_per_s": 4.0, "lifetime_ps": 17, "percent_of_heat": 2.4}, {"branch": 3, "at": "q = (1/7, 1/7, 1/5)", "equivalent_wavevectors": 8, "frequency_cm-1": 39, "speed_km_per_s": 3.7, "lifetime_ps": 5.0, "percent_of_heat": 2.2}], "heat_capacity_weighted_anharmonic_linewidth_percent_of_frequency": 6.3, "cubic_forces_at_classical_thermal_displacements_percent_of_harmonic": 21, "four_phonon_percent_of_heat_carrying_phonons_scattering": 15, "tunnelling_percent_of_conductivity": 24}, "ground_state": {"method": "r²SCAN+rVV10", "program": "dft", "energy_above_hull_meV_per_atom": 51, "magnetic_order": "antiferromagnetic"}, "notes_on_the_results": {"notes": ["The force constants were fitted to the forces in 66 randomly displaced supercells, without the long-range forces of Born charges, which couldn't be calculated.", "The conductivity would be 16% higher without four-phonon scattering, and unchanged in the relaxation-time approximation.", "Our own correction for the longest sound waves, which phono3py's mesh samples poorly, gives 11% of the conductivity.", "The grains' walls are taken to scatter every phonon. The conductivity in grains includes 0.19 W/(m K) of tunnelling, which was calculated again with the walls' scattering added to the modes' widths.", "Tunnelling isn't calculated again for the mean values without four-phonon scattering and with one isotope of each element, but is held at 0.19 W/(m K).", "By the fitted force constants, the lowest optical mode at Γ is 46 cm⁻¹, with 74% of its kinetic energy on Ba (43% on Ba2 and 31% on Ba1) and 18% on S (18% on S2); and the lowest mode of the waves that double the cell, at q = (1/2, 1/2, 0), is 36 cm⁻¹, with 44% of its kinetic energy on S (29% on S2 and 14% on S1), 41% on Ba (41% on Ba2) and 15% on Mn. Under 40 cm⁻¹ the fit can be off by tens of cm⁻¹, and can hide a weak instability. A mode can be low because its atoms are heavy, so these shares needn't show which atom is held most loosely.", "At 300 K its phonons are strongly damped. Heat then also shifts their frequencies, which is left out, and can change the value by a third or more.", "A separate calculation of its harmonic spectrum, by frozen waves, found no imaginary mode at its own wavevectors."]}, "run_times": {"this_property": ["Drawing of randomly displaced supercells: 2 s on 4 vCPUs (AMD EPYC).", "r²SCAN+rVV10 single point, 70 runs (spin-polarised): from 31 s (72 atoms, 9 k-points) to 4.0 min (90 atoms, 24 k-points) on 16 vCPUs, summing to 1.9 h.", "PBEsol+U single point, 8 runs (18 atoms, spin-polarised): from 12 s (16 k-points, light settings) to 32 s (3×3×3 k-mesh) on 4 vCPUs (Intel Xeon), summing to 2.5 min.", "PBEsol+U single point (18 atoms, 200 k-points, spin-polarised): 15 s on 16 vCPUs (AMD EPYC).", "PBEsol+U search for the lowest filling of the orbitals, 2 runs (18 atoms, 2×2×2 k-mesh, spin-polarised, light settings): 12 to 13 s each on 4 vCPUs (Intel Xeon).", "PBEsol+U relaxation, 2 runs (18 atoms, spin-polarised): 21 s (5×5×5 k-mesh, 2 steps) and 25 s (75 k-points, 5 steps) on 16 vCPUs (AMD EPYC).", "PBEsol+U single point with band energies, 2 runs (18 atoms, 200 k-points, spin-polarised): 40 s (bands at 7 k-points) and 44 s (bands at 61 k-points) on 16 vCPUs (AMD EPYC).", "phono3py and FourPhonon, phonon Boltzmann transport with three-phonon scattering and randomly sampled four-phonon processes, after a fit of force constants to given forces (18 atoms, 490 three-phonon q-points): 4.2 min on 16 vCPUs (AMD EPYC).", "Together these used 32 vCPU-hours."]}}